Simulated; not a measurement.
{"formula": "MgAlH5", "space_group": "C222_1", "property": "refractive index and optical absorption", "method": {"name": "r²SCAN by independent particles, moved to HSE06's gap, without excitons, local fields, phonons or spin–orbit coupling", "program": "dft", "known_error": "In our tests on 54 crystals with direct gaps over 1.2 eV, it missed the refractive index measured below the gap by 3% on average, while Abbe numbers were about a quarter too high, and absorption near the edge was often only half the measured."}, "notes": ["Coordinates of k are in the reciprocal axes of the conventional cell.", "The remaining notes are on the crystal's structure and ground state.", "The gap in r²SCAN is typically 20 to 30% too narrow, by our tests."], "caution": "The crystal's structure or ground state is in some doubt; see the notes after the results.", "values": {"refractive_index_at_long_wavelengths": 1.95, "electronic_permittivity": 3.79, "refractive_index_at_589_nm": 2.0, "refractive_index_at_589_nm_by_polarisation": {"along a": 1.98, "along b": 2.04, "along c": 1.99}, "birefringence_at_long_wavelengths": 0.054, "birefringence_at_589_nm": 0.061, "abbe_number": 25, "onset_of_direct_absorption_at_1_per_μm_eV": 5.12, "onset_above_band_gap_eV": 0.73, "onset_of_direct_absorption_at_10_per_μm_eV": 5.74, "direct_absorption_at_589_nm_per_μm": 0, "efficiency_of_an_ideal_solar_cell_0.5_μm_thick_by_direct_absorption_percent": 0.0}, "structure": {"cell": {"a": 4.522, "b": 12.959, "c": 4.247}, "sites": [["Mg", "4b", 0, 0.1797, 0.25], ["Al", "4b", 0, 0.4083, 0.25], ["H", "4a", 0.6573, 0, 0], ["H", "8c", 0.1551, 0.3051, 0.0293], ["H", "8c", 0.1962, 0.094, 0.9734]], "relaxed_in": "r²SCAN", "starting_structure": "a calculated one from the Materials Project"}, "ground_state": {"method": "r²SCAN", "program": "dft", "energy_above_hull_meV_per_atom": 9, "magnetic_order": "none"}, "notes_on_the_results": {"notes": ["Every transition is moved up by 0.48 eV, which makes the least direct gap 4.62 eV, as in HSE06. The band gap in HSE06 is 4.39 eV, and without phonons nothing is absorbed between the two.", "The transition across r²SCAN's least direct gap, at a point near k = (0.13, 0, 0), is weak: its Kane energy 2|p|²/m is 0.10 eV, as a mean over polarisations (0.00 along a, 0.24 along b and 0.06 along c). The first transition at that point whose mean Kane energy is 1 eV or more lies 1.52 eV higher.", "Direct absorption that is under 1 per μm, but can still matter in a thick piece, begins at the least direct gap of 4.62 eV.", "Some polarisation reaches 1 per μm at 4.95 eV, and at 5.58 eV all of them do, a spread of 0.63 eV. By axis, it is first reached at 5.09 eV along a, 4.95 eV along b and 5.58 eV along c.", "Up to 12 eV, the mean ε₂, smoothed by 0.1 eV, has a peak of 10 at 7.4 eV.", "The onsets share the error of HSE06's gap. In our tests on crystals other than halides to which it gave 4 to 6 eV, HSE06 missed 14 measured band gaps by 0.4 eV on average, nearly always too narrow, and 28 edges of absorption by as much, either way.", "The remaining notes are on the crystal's structure and ground state.", "Learned potentials relaxed some other structures of this formula and put them higher, and DFT didn't calculate them, so one may still be lower."]}, "run_times": {"this_property": ["HSE06 single point with band energies (14 atoms, 36 k-points, bands at 4 k-points): 6 s on 16 vCPUs (AMD EPYC).", "r²SCAN single point with independent-particle optics (14 atoms, 144 k-points, 72-point k-mesh for the optics, 51 bands, k·p interpolation between the k-points): 39 s on 4 vCPUs (Intel Xeon).", "r²SCAN single point with independent-particle optics (14 atoms, 144 k-points, 1 k-point for the optics, 22 empty bands): 8 s on 4 vCPUs (Intel Xeon).", "Together these used 4.7 vCPU-minutes."]}}